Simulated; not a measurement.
{"formula": "CsTmCoS3", "space_group": "Cmcm", "property": "infrared spectrum", "method": {"name": "r²SCAN+rVV10, from the harmonic vibrations at Γ and the Born charges, with those charges from Berry phases, and with the electronic permittivity in HSE06", "program": "our DFT code", "known_error": "In our tests of r²SCAN on 200 measured infrared and Raman lines of 41 crystals, half of the frequencies were within 1.6% and nine in ten within 7%, soft ones worst, but no intensity was compared with a measurement; none of those tests used our PAW files with 4f in the core or was on a magnet."}, "notes": ["By symmetry, the optical modes are 5Ag + 4B1g + B2g + 5B3g, seen in Raman spectra alone; 6B1u + 6B2u + 4B3u, seen in infrared spectra alone; and 2Au, seen in neither.", "Only a few kinds of bond are examined in naming a mode's motion, so it may also stretch others.", "The magnetic order has less symmetry than the atoms, and the modes are averaged over its domains, so any splitting that it causes is left out.", "The lines are at their harmonic, transverse frequencies. Stability away from Γ wasn't calculated. Intensities are areas, averaged over directions and for a mole of the formula as it's written. A relative one has the largest as 100, and is null where symmetry forbids the line. Brackets give the direction of the field that is absorbed. Only the main shares of the kinetic energy are given.", "The remaining notes are on the crystal's structure and ground state.", "Tm is calculated as trivalent, with its 4f electrons held in the core, so their moment and levels are left out. Its PAW file is pslibrary's, regenerated with an added f projector that was set by agreement with VASP.", "Tm's empty 4f level may really lie below the conduction band, and narrow the gap.", "Without a U, the gap in r²SCAN+rVV10 of a compound with moments on an open d shell can be several times too narrow.", "r²SCAN+rVV10 can choose the wrong magnetic order, or give one to a crystal that really has none."], "caution": "Some of these results are doubtful; see the notes after them.", "structure": {"cell": {"a": 3.904, "b": 15.266, "c": 10.306}, "sites": [["Cs", "4c", 0, 0.2615, 0.25], ["Tm", "4a", 0, 0, 0], ["Co", "4c", 0, 0.5359, 0.25], ["S", "4c", 0, 0.951, 0.25], ["S", "8f", 0, 0.3862, 0.562]], "relaxed_in": "r²SCAN+rVV10", "starting_structure": "a calculated one from the Materials Project"}, "values": {"infrared_active_lines": 16, "strongest_line_cm-1": 203, "its_intensity_km_per_mol": 453, "total_intensity_km_per_mol": 1735, "highest_polar_longitudinal_frequency_cm-1": 353, "lines": [{"frequency_cm-1": 43, "symmetry": "B1u (∥ c)", "relative_intensity": 2, "raman_active": false, "kinetic_energy": "Cs 47%, Tm 38%"}, {"frequency_cm-1": 49, "symmetry": "B1g", "relative_intensity": null, "raman_active": true, "kinetic_energy": "Cs 97%"}, {"frequency_cm-1": 54, "symmetry": "B3g", "relative_intensity": null, "raman_active": true, "kinetic_energy": "Cs 99%"}, {"frequency_cm-1": 60, "symmetry": "B3u (∥ a)", "relative_intensity": 0, "raman_active": false, "kinetic_energy": "Cs 69%, Tm 23%"}, {"frequency_cm-1": 60, "symmetry": "Ag", "relative_intensity": null, "raman_active": true, "kinetic_energy": "Cs 74%, Co 16%"}, {"frequency_cm-1": 64, "symmetry": "Au", "relative_intensity": null, "raman_active": false, "kinetic_energy": "Tm 82%, S 18%"}, {"frequency_cm-1": 66, "symmetry": "B1u (∥ c)", "relative_intensity": 0, "raman_active": false, "kinetic_energy": "Tm 63%, Cs 23%"}, {"frequency_cm-1": 88, "symmetry": "B2u (∥ b)", "relative_intensity": 7, "raman_active": false, "kinetic_energy": "Cs 67%, Tm 26%"}, {"frequency_cm-1": 98, "symmetry": "Ag", "relative_intensity": null, "raman_active": true, "kinetic_energy": "Co 46%, S 28%, Cs 26%"}, {"frequency_cm-1": 104, "symmetry": "B2u (∥ b)", "relative_intensity": 2, "raman_active": false, "kinetic_energy": "Co 41%, Tm 29%, S 27%"}, {"frequency_cm-1": 108, "symmetry": "B1g", "relative_intensity": null, "raman_active": true, "kinetic_energy": "Co 67%, S 30%"}, {"frequency_cm-1": 113, "symmetry": "B3u (∥ a)", "relative_intensity": 20, "raman_active": false, "kinetic_energy": "Co 49%, Tm 27%, S 23%"}, {"frequency_cm-1": 116, "symmetry": "B3g", "relative_intensity": null, "raman_active": true, "kinetic_energy": "Co 58%, S 42%"}, {"frequency_cm-1": 125, "symmetry": "B1u (∥ c)", "relative_intensity": 43, "raman_active": false, "kinetic_energy": "Tm 37%, Co 33%, S 30%"}, {"frequency_cm-1": 130, "symmetry": "B2u (∥ b)", "relative_intensity": 0, "raman_active": false, "kinetic_energy": "Tm 83%"}, {"frequency_cm-1": 200, "symmetry": "Au", "relative_intensity": null, "raman_active": false, "kinetic_energy": "S 82%, Tm 18%"}, {"frequency_cm-1": 203, "symmetry": "B3u (∥ a)", "relative_intensity": 100, "raman_active": false, "kinetic_energy": "S 82%"}, {"frequency_cm-1": 213, "symmetry": "B1u (∥ c)", "relative_intensity": 48, "raman_active": false, "kinetic_energy": "S 74%, Tm 16%"}, {"frequency_cm-1": 217, "symmetry": "B2g", "relative_intensity": null, "raman_active": true, "kinetic_energy": "S 100%"}, {"frequency_cm-1": 224, "symmetry": "B1g", "relative_intensity": null, "raman_active": true, "kinetic_energy": "S 98%"}, {"frequency_cm-1": 248, "symmetry": "B2u (∥ b)", "relative_intensity": 23, "raman_active": false, "kinetic_energy": "S 80%, Tm 20%"}, {"frequency_cm-1": 248, "symmetry": "B3g", "relative_intensity": null, "raman_active": true, "kinetic_energy": "S 95%"}, {"frequency_cm-1": 262, "symmetry": "Ag", "relative_intensity": null, "raman_active": true, "kinetic_energy": "S 96%"}, {"frequency_cm-1": 263, "symmetry": "B2u (∥ b)", "relative_intensity": 2, "raman_active": false, "kinetic_energy": "S 92%"}, {"frequency_cm-1": 267, "symmetry": "Ag", "relative_intensity": null, "raman_active": true, "kinetic_energy": "S 80%, Co 20%", "motion": "stretches Co–S"}, {"frequency_cm-1": 278, "symmetry": "B1u (∥ c)", "relative_intensity": 67, "raman_active": false, "kinetic_energy": "S 85%"}, {"frequency_cm-1": 280, "symmetry": "B3u (∥ a)", "relative_intensity": 36, "raman_active": false, "kinetic_energy": "S 69%, Co 31%", "motion": "stretches Co–S"}, {"frequency_cm-1": 282, "symmetry": "B1g", "relative_intensity": null, "raman_active": true, "kinetic_energy": "S 70%, Co 30%", "motion": "stretches Co–S"}, {"frequency_cm-1": 311, "symmetry": "Ag", "relative_intensity": null, "raman_active": true, "kinetic_energy": "S 85%", "motion": "stretches Co–S"}, {"frequency_cm-1": 314, "symmetry": "B3g", "relative_intensity": null, "raman_active": true, "kinetic_energy": "S 97%"}, {"frequency_cm-1": 322, "symmetry": "B2u (∥ b)", "relative_intensity": 18, "raman_active": false, "kinetic_energy": "S 71%, Co 25%", "motion": "stretches Co–S"}, {"frequency_cm-1": 332, "symmetry": "B1u (∥ c)", "relative_intensity": 16, "raman_active": false, "kinetic_energy": "S 64%, Co 33%", "motion": "stretches Co–S"}, {"frequency_cm-1": 337, "symmetry": "B3g", "relative_intensity": null, "raman_active": true, "kinetic_energy": "S 65%, Co 35%", "motion": "stretches Co–S"}]}, "ground_state": {"method": "r²SCAN+rVV10", "program": "our DFT code", "energy_above_hull_meV_per_atom": 0, "magnetic_order_without_4f_moments": "antiferromagnetic"}, "notes_on_the_results": {"notes": ["The field's k-mesh was a little too coarse. So HSE06's response is corrected by half of the change that PBEsol+U shows from that mesh to a converged one, since HSE06's electronic permittivity changed by about that share in our tests. Uncorrected, the mean electronic permittivity is 4.73. In our tests HSE06's electronic permittivity was 5% below the measured one in MnO, and 7 to 25% below PBEsol+U's in four oxides.", "The Born charges, as means over directions and each element's atoms, are 1.45 for Cs, 3.83 for Tm, 1.08 for Co and −2.12 for S. A line's dipole needn't follow from the mean Born charges, since their principal values run from 1.11 to 1.99 for Cs, from 1.32 to 5.28 for Tm, from 0.59 to 1.39 for Co and from −2.68 to −1.01 for S."]}, "run_times": {"this_property": ["Our DFT code, r²SCAN+rVV10 finite-difference Γ-point phonons with their ground state (24 atoms, 45 k-points, spin-polarised): 2.0 h on 16 vCPUs (Intel Xeon).", "Our DFT code, r²SCAN+rVV10 single point with Berry-phase polarisation, 22 runs (24 atoms, 100 k-points, spin-polarised): 66 s to 3.8 min each on 16 vCPUs, summing to 48 min.", "Our DFT code, HSE06 single point (24 atoms, 16 k-points, spin-polarised): 17 min on 16 vCPUs (Intel Xeon).", "Our DFT code, HSE06 DFPT permittivity and Born charges with their ground state (24 atoms, 16 k-points, spin-polarised): 2.4 h on 32 vCPUs (Intel Xeon).", "Our DFT code, PBEsol+U single point, 4 runs (24 atoms, spin-polarised): from 25 s (8 k-points, light settings) to 32 s (16 k-points) on 4 vCPUs, summing to 1.9 min.", "Our DFT code, PBEsol+U single point (24 atoms, 60 k-points, spin-polarised): 27 s on 16 vCPUs (Intel Xeon).", "Our DFT code, PBEsol+U search for the lowest filling of the orbitals, 2 runs (24 atoms, 4 k-points, spin-polarised, light settings): 19 to 46 s each on 4 vCPUs.", "Our DFT code, PBEsol+U single point with band energies, 2 runs (24 atoms, 60 k-points, spin-polarised): 55 s (bands at 32 k-points) and 81 s (bands at 64 k-points) on 16 vCPUs (Intel Xeon).", "Our DFT code, PBEsol+U DFPT permittivity and Born charges with their ground state (24 atoms, 16 k-points, spin-polarised): 10 min on 16 vCPUs (Intel Xeon).", "Our DFT code, PBEsol+U DFPT permittivity and Born charges with their ground state (24 atoms, 45 k-points, 144-point k-mesh for the field's response in a reduced basis, spin-polarised): 9.8 min on 32 vCPUs (Intel Xeon).", "Together these used 135 vCPU-hours."]}}